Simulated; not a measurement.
{"formula": "Na2Cr2SbS6", "space_group": "C2/m", "property": "magnetic ordering temperature, exchange couplings and magnons", "method": {"name": "r²SCAN fit to collinear orders' energies, with a classical Monte Carlo", "program": "The DFT code and UppASD 6.0.2", "known_error": "On insulators in our tests, it came within a quarter of the measured ordering temperature for 8 of 17, and was mostly too high."}, "notes": ["These values belong to the calculated collinear order, which may well not be the real one, and another order would have others.", "The couplings are from the energies of collinear orders, with the relaxed crystal held. 16 runs were made, in cells of up to 22 atoms. The k-meshes have 48 to 100 points.", "The Curie–Weiss temperature is much rougher than an ordering temperature, and can have the wrong sign where couplings compete.", "A coupling's neighbours are the number of such pairs that an atom of its first site has, on average.", "With the same couplings, quantum spins S would have mean-field and Curie–Weiss temperatures (S + 1)/S times as large as these classical ones.", "For Cr, Mn, Fe and Ni, r²SCAN's couplings are about 1.2 to 2.2 times too strong (judging by Alaei et al., arXiv:2504.15764). Classical spins order too low, which partly hides that in the temperature.", "The values leave out spin–orbit coupling.", "The remaining notes are on the crystal's structure and ground state.", "r²SCAN can choose the wrong magnetic order, or give one to a crystal that really has none."], "caution": "Some of these results are doubtful; see the notes after them.", "structure": {"cell": {"a": 6.246, "b": 10.944, "c": 6.932, "beta": 106.94}, "sites": [["Na", "4g", 0, 0.1617, 0], ["Cr", "4h", 0, 0.3327, 0.5], ["Sb", "2c", 0, 0, 0.5], ["S", "4i", 0.2893, 0, 0.2963], ["S", "8j", 0.2405, 0.1783, 0.7011]], "relaxed_in": "r²SCAN", "starting_structure": "a calculated one from the Alexandria database"}, "values": {"curie_temperature_K": 519, "mean_field_temperature_K": 908, "curie_weiss_temperature_K": 908, "model_keeps_the_order": true, "magnon_bandwidth_meV": 286, "spin_wave_stiffness_meV_Å2": 193, "exchange_stiffness_pJ_per_m": 1.7, "mean_spins_with_what_they_induce_μB": {"Cr": 2.5}, "chief_couplings": [{"pair": "Cr–Cr", "distance_Å": 3.61, "neighbours": 2, "J_meV": 38.8}, {"pair": "Cr–Cr", "distance_Å": 3.66, "neighbours": 1, "J_meV": 32.8}, {"pair": "Cr–Cr", "distance_Å": 6.25, "neighbours": 2, "J_meV": 8.4}, {"pair": "Cr–Cr", "distance_Å": 6.3, "neighbours": 4, "J_meV": 9.8}, {"pair": "Cr–Cr", "distance_Å": 6.96, "neighbours": 2, "J_meV": 0.12}, {"pair": "Cr–Cr", "distance_Å": 7.24, "neighbours": 2, "J_meV": 34.0}]}, "ground_state": {"method": "r²SCAN", "program": "dft", "energy_above_hull_meV_per_atom": 1, "magnetic_order": "ferromagnetic", "kind_of_order_is_decided_in_this_method": false}, "notes_on_the_results": {"notes": ["They are fitted to E = −Σ J e·e over pairs of unit vectors, so a positive J favours parallel spins. There are 7 couplings, out to 7.2 Å, which take in those of longer bonds. Of the couplings, 1 is too small to tell from none, and taken as none. The fit misses the energies by 0.12 meV per spin, where those energies span 180 meV per spin.", "All of one atom's couplings add up to: Cr +235 meV.", "In the model this order is stable against every small turn, so no spiral, canting or other order lies lower.", "In one direction its order has next to no stiffness, since its layers or chains are hardly coupled or since couplings cancel, and a lone layer or chain of such spins never quite orders. So the Monte Carlo's figure is only an estimate: the temperature at which the order spreads across the finite sample that was simulated, or across one of its layers. Whether and where the real crystal orders would depend on its anisotropy and on quantum fluctuations, which are left out.", "The magnons are from linear spin-wave theory without anisotropy. Their stiffness is the geometric mean of three principal values that run from 4.1 to 1800 meV Å².", "The remaining notes are on the crystal's structure and ground state.", "The magnetic order is undecided, since the lowest states are too close to rank with confidence.", "Without a U, the gap in r²SCAN of a compound with moments on an open d shell can be several times too narrow."]}, "run_times": {"this_property": ["r²SCAN single point, 2 runs (11 atoms, 100 k-points, spin-polarised): 31 to 46 s each on 4 vCPUs (Intel Xeon).", "r²SCAN single point, 14 runs (22 atoms, spin-polarised): from 5 s to 25 s (both of those: 48 k-points) on 16 vCPUs, summing to 3.6 min.", "UppASD, classical Heisenberg Monte Carlo temperature scan with the model's ground state and spin waves (2 spins and 13 couplings per cell, supercells of some thousands of spins): 21 s on 16 vCPUs (AMD EPYC).", "Together these used 69 vCPU-minutes."]}}